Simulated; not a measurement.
{"material": "amorphous SiO₂/largely crystalline HfO₂ with an oxide layer of 75% Sn and 25% Sc", "family": "dipole layers between amorphous silica and largely crystalline hafnia", "design": {"dopant": "Sc", "codopant": "Sn", "share": 75}, "added_cations_1e14_per_cm2": {"Sc": 1.81, "Sn": 5.44}, "method": "Learned potentials made this structure. NEP89 quenched the two films, and PET-MAD relaxed them, and then, with every mass set to 25 u, melted the middle of the stack at 5000 K, held it at 3200 K for 4.5 ps, cooled it to 1400 K in 9 ps and then to 100 K, and relaxed it. r²SCAN at 500 eV (PAW, Γ point, dipole correction) then relaxed it for up to 12 steps, towards 0.12 eV/Å. Atoms tagged 0 stayed where the potentials put them, and those tagged 2 moved as one body. The undoped stacks' and crystalline oxides' values were calculated beforehand in the DFT code, with the same PAW files. A threshold shift is the vacuum step of a blank, which is the same stack with a layer of HfO₂, less this stack's.", "check_against_measurements": "This method missed its check: for six elements, differences between mean shifts were 0.32 V off, where 0.25 was allowed and predicting no change gives 0.44. That supports a large change's direction, and not its size. The other quantities are unchecked. Measured with Sc alone, in other stacks: −0.05 V for a whole film of its oxide, with fixed charge taken out (Adachi et al., ECS Transactions 11(4), 157, 2007). No measured shift was compared for Sn.", "limits": "There is no silicon channel, gate metal or fixed charge, and the layer was put at the interface by hand. The potentials have no explicit long-range electrostatics. PET-MAD's energies favour large dipoles more than r²SCAN's do, so it probably exaggerates differences between layers. The slab's free faces can set its gap. The melt's height is fixed by an assumed volume for each oxide, which the added thickness mostly repeats.", "note": "This is one small glass. Its step scatters from glass to glass by 0.6 to 1.2 V, depending on the layer, so only the mean of many is a prediction. A state's shares are as the DFT code divides it among the atoms, and another division would give other shares.", "zero_of_the_shifts": "The blank only adds HfO₂ to HfO₂, which should shift nothing, yet its vacuum step lies 0.26 ± 0.05 V from that of the stack with no layer, for an unknown cause. So the zero of these shifts is unsure by about that much, and those from the blank were mostly more negative than the measured ones. This layer's mean shift is negative from the blank and positive from the stack with no layer, so the calculation doesn't show which way it moves a threshold.", "threshold_shift_of_all_cells_V": {"mean": -0.063, "standard_error": 0.071, "cells": 120, "mean_from_the_stack_with_no_layer": 0.221}, "r2SCAN": {"vacuum_step_hafnia_less_silica_eV": -1.756, "slab_gap_eV": 1.348, "highest_filled_state_shares": {"O": 0.94, "Si": 0.0, "Hf": 0.06, "Sn": 0.0, "Sc": 0.0}, "lowest_empty_state_shares": {"O": 0.45, "Si": 0.04, "Hf": 0.01, "Sn": 0.49, "Sc": 0.0}, "threshold_shift_V": 0.112, "largest_force_left_eV_per_angstrom": 0.458, "dopants": {"Sc": {"effective_coordination_number": 4.26, "oxygen_bond_angstrom": 2.05, "share_of_its_oxygens_on_Si": 0.6, "share_of_its_oxygens_on_Hf": 0.4}, "Sn": {"effective_coordination_number": 4.35, "oxygen_bond_angstrom": 2.017, "share_of_its_oxygens_on_Si": 0.48, "share_of_its_oxygens_on_Hf": 0.48}}, "Si_O_Si_bridges": 40, "oxygens_on_one_Si": 16, "O_O_bonds": 1}, "structure_from_the_learned_potentials": {"cell_angstrom": [10.5, 10.5, 29.0], "elements": "O O O O O O Si Si Si O O O Si O Si Si Si Si O O O O O Si O O O Si O O Si O O O Si O O O Si O O Si O O O O O Si Si O Si O O O O O Si O O Si O Si O Si Si Si O O Si O O O O Hf Hf O Hf Hf O O Hf O O O Hf O O O O O O O Hf O Hf O O O O O Hf Hf O O O Hf Hf Hf O Hf O Hf O O O Hf O Hf O O O O O Hf O O O O O Hf O O Hf O Hf O O O Hf O O Hf Hf O O Sn O O Sn O O Sc Sn Sn O Sn Sc O O O O Sn O O O O O", "tags": "11001100000011010001100001110101101101101100000100001011100001010101011112222112122221212122212121222122211211112112121221211112221211111111221211111111111111111111111", "positions_angstrom": [[1.773, 5.122, 12.55], [3.921, 7.851, 10.347], [2.245, 6.961, 5.822], [9.739, 0.756, 5.035], [0.879, 1.002, 11.068], [6.895, 9.957, 9.999], [4.377, 3.445, 6.603], [8.325, 4.834, 6.384], [2.793, 5.748, 6.75], [3.972, 4.904, 5.971], [1.731, 2.239, 8.673], [9.006, 8.667, 5.363], [6.137, 0.746, 13.251], [5.484, 8.36, 18.328], [6.05, 4.673, 8.611], [7.635, 9.544, 11.36], [5.438, 9.182, 6.439], [8.047, 7.608, 6.16], [8.058, 1.578, 6.806], [2.794, 2.838, 11.185], [3.114, 5.352, 10.337], [2.16, 9.079, 7.572], [0.265, 2.458, 6.612], [9.608, 6.411, 8.394], [4.755, 3.789, 8.163], [6.972, 3.87, 9.655], [0.18, 0.581, 13.771], [0.022, 10.079, 11.056], [3.973, 8.956, 5.764], [4.713, 0.407, 13.956], [6.451, 1.424, 6.684], [8.653, 2.923, 12.113], [5.872, 1.689, 11.944], [10.213, 9.863, 7.242], [2.177, 4.383, 11.173], [9.85, 6.174, 12.593], [1.187, 9.284, 5.165], [5.524, 6.026, 9.305], [5.404, 4.524, 13.924], [9.506, 5.06, 7.496], [0.775, 3.808, 10.473], [0.383, 5.216, 13.405], [5.422, 9.258, 8.082], [1.712, 4.614, 7.222], [3.032, 2.526, 6.489], [6.487, 8.022, 6.033], [5.645, 2.652, 5.971], [3.976, 6.486, 9.553], [9.346, 2.083, 5.946], [3.34, 6.514, 8.063], [2.411, 8.58, 6.036], [6.914, 4.845, 7.23], [6.667, 9.801, 12.619], [8.411, 7.38, 7.769], [0.492, 9.654, 9.578], [0.152, 8.528, 11.691], [1.489, 2.31, 10.293], [0.404, 7.352, 8.166], [8.251, 6.157, 5.446], [1.647, 2.975, 7.244], [6.047, 0.08, 5.88], [0.396, 10.274, 15.149], [5.942, 1.275, 8.216], [9.58, 7.268, 11.426], [10.173, 9.781, 5.621], [5.607, 10.459, 9.146], [8.738, 3.546, 5.462], [4.311, 0.173, 10.051], [0.667, 8.96, 8.186], [5.595, 4.594, 12.327], [1.826, 0.414, 15.895], [4.409, 5.679, 14.554], [5.477, 7.278, 17.353], [2.048, 4.483, 22.433], [9.045, 4.477, 22.439], [0.296, 0.342, 22.141], [0.302, 7.067, 23.534], [9.071, 5.816, 18.688], [9.091, 7.808, 18.516], [7.299, 5.592, 22.154], [7.394, 8.572, 19.628], [7.299, 0.343, 22.148], [5.551, 5.923, 23.965], [0.281, 3.064, 21.95], [3.798, 1.814, 23.534], [9.075, 1.826, 19.618], [2.046, 0.674, 23.951], [5.541, 4.246, 20.307], [5.545, 3.111, 23.918], [2.016, 9.518, 20.417], [2.056, 8.367, 23.897], [3.815, 8.316, 21.945], [0.293, 1.815, 23.533], [0.288, 2.092, 17.7], [3.806, 7.069, 23.533], [0.681, 8.689, 15.097], [9.052, 8.364, 23.911], [5.575, 4.624, 16.861], [2.052, 5.927, 23.957], [2.04, 3.114, 23.9], [5.552, 9.729, 22.429], [2.108, 5.887, 18.78], [9.048, 0.669, 23.959], [3.801, 0.343, 22.139], [5.556, 8.365, 23.908], [7.331, 2.908, 19.739], [5.565, 0.444, 18.095], [5.551, 4.478, 22.441], [7.46, 10.078, 18.201], [5.565, 5.65, 18.637], [2.039, 4.297, 20.342], [7.478, 3.788, 16.382], [5.543, 0.668, 23.956], [9.047, 9.46, 20.409], [5.57, 9.562, 20.273], [7.296, 1.815, 23.541], [8.99, 10.485, 11.367], [9.047, 9.728, 22.432], [8.127, 7.996, 11.442], [9.054, 5.921, 23.963], [3.806, 3.064, 21.952], [2.176, 3.244, 15.894], [3.803, 5.591, 22.149], [0.277, 8.494, 19.714], [7.395, 4.406, 18.435], [5.459, 1.808, 19.575], [10.409, 3.778, 13.963], [9.039, 3.112, 23.916], [7.294, 3.062, 21.956], [2.05, 9.733, 22.425], [0.484, 4.521, 18.182], [0.298, 5.59, 22.148], [3.713, 8.588, 19.703], [4.593, 1.449, 16.735], [3.787, 3.044, 19.865], [2.144, 1.88, 19.483], [3.608, 10.217, 18.365], [4.522, 3.23, 14.523], [0.219, 3.91, 16.101], [3.94, 6.55, 19.593], [0.296, 8.314, 21.948], [7.304, 7.069, 23.54], [0.315, 3.064, 19.65], [7.305, 8.313, 21.95], [7.297, 2.012, 17.668], [3.713, 4.514, 16.098], [9.117, 4.299, 20.265], [7.179, 6.569, 19.521], [1.85, 0.608, 17.916], [9.535, 0.039, 15.996], [7.283, 1.364, 14.19], [9.155, 1.994, 13.763], [6.881, 3.313, 11.52], [3.552, 9.479, 11.47], [0.222, 10.098, 18.407], [9.073, 0.776, 17.754], [3.585, 1.525, 15.077], [2.037, 7.906, 18.59], [9.02, 5.14, 16.706], [9.128, 2.727, 15.797], [6.889, 4.381, 14.581], [2.217, 7.362, 15.078], [0.313, 6.454, 19.691], [2.524, 6.027, 16.768], [9.564, 6.389, 10.025], [3.62, 4.288, 18.321], [0.79, 5.816, 14.877]]}, "structure_after_r2SCAN": {"cell_angstrom": [10.5, 10.5, 29.0], "elements": "O O O O O O Si Si Si O O O Si O Si Si Si Si O O O O O Si O O O Si O O Si O O O Si O O O Si O O Si O O O O O Si Si O Si O O O O O Si O O Si O Si O Si Si Si O O Si O O O O Hf Hf O Hf Hf O O Hf O O O Hf O O O O O O O Hf O Hf O O O O O Hf Hf O O O Hf Hf Hf O Hf O Hf O O O Hf O Hf O O O O O Hf O O O O O Hf O O Hf O Hf O O O Hf O O Hf Hf O O Sn O O Sn O O Sc Sn Sn O Sn Sc O O O O Sn O O O O O", "tags": "11001100000011010001100001110101101101101100000100001011100001010101011112222112122221212122212121222122211211112112121221211112221211111111221211111111111111111111111", "positions_angstrom": [[1.851, 5.134, 12.51], [3.911, 7.836, 10.364], [2.245, 6.961, 5.822], [9.739, 0.756, 5.035], [1.025, 0.961, 11.045], [7.019, 10.031, 9.968], [4.377, 3.445, 6.603], [8.325, 4.834, 6.384], [2.793, 5.748, 6.75], [3.972, 4.904, 5.971], [1.731, 2.239, 8.673], [9.006, 8.667, 5.363], [6.36, 1.068, 13.366], [5.807, 9.089, 18.25], [6.05, 4.673, 8.611], [7.688, 9.734, 11.396], [5.438, 9.182, 6.439], [8.047, 7.608, 6.16], [8.058, 1.578, 6.806], [2.872, 2.848, 11.156], [3.146, 5.339, 10.31], [2.16, 9.079, 7.572], [0.265, 2.458, 6.612], [9.608, 6.411, 8.394], [4.755, 3.789, 8.163], [6.996, 3.919, 9.69], [0.665, 1.214, 13.793], [0.057, 10.14, 11.03], [3.973, 8.956, 5.764], [5.019, 0.956, 14.285], [6.451, 1.424, 6.684], [8.752, 3.344, 12.342], [6.026, 2.101, 12.149], [10.213, 9.863, 7.242], [2.213, 4.37, 11.14], [9.89, 6.309, 12.55], [1.187, 9.284, 5.165], [5.54, 6.042, 9.297], [5.538, 5.305, 13.841], [9.506, 5.06, 7.496], [0.806, 3.772, 10.495], [0.544, 5.547, 13.365], [5.422, 9.258, 8.082], [1.712, 4.614, 7.222], [3.032, 2.526, 6.489], [6.487, 8.022, 6.033], [5.645, 2.652, 5.971], [3.991, 6.478, 9.529], [9.346, 2.083, 5.946], [3.34, 6.514, 8.063], [2.411, 8.58, 6.036], [6.914, 4.845, 7.23], [6.62, 10.094, 12.579], [8.411, 7.38, 7.769], [0.359, 9.654, 9.552], [0.2, 8.626, 11.724], [1.562, 2.3, 10.285], [0.404, 7.352, 8.166], [8.251, 6.157, 5.446], [1.647, 2.975, 7.244], [6.047, 0.08, 5.88], [0.989, 10.862, 15.116], [5.942, 1.275, 8.216], [9.584, 7.405, 11.407], [10.173, 9.781, 5.621], [5.677, 10.454, 9.138], [8.738, 3.546, 5.462], [4.467, 0.119, 10.196], [0.667, 8.96, 8.186], [5.764, 5.139, 12.26], [2.246, 1.117, 15.953], [4.4, 6.504, 14.396], [5.82, 8.131, 17.134], [2.347, 5.436, 22.327], [9.344, 5.43, 22.333], [0.595, 1.294, 22.035], [0.6, 8.019, 23.428], [9.39, 6.718, 18.56], [9.411, 8.717, 18.376], [7.598, 6.545, 22.048], [7.728, 9.513, 19.515], [7.598, 1.296, 22.042], [5.85, 6.875, 23.859], [0.58, 4.016, 21.844], [4.096, 2.766, 23.428], [9.321, 2.813, 19.293], [2.345, 1.626, 23.845], [5.827, 5.2, 20.161], [5.844, 4.064, 23.812], [2.338, 10.437, 20.287], [2.355, 9.319, 23.791], [4.114, 9.268, 21.84], [0.592, 2.767, 23.427], [0.729, 2.894, 17.622], [4.105, 8.021, 23.428], [1.652, 9.354, 14.859], [9.351, 9.316, 23.805], [5.829, 5.536, 16.848], [2.351, 6.879, 23.851], [2.339, 4.066, 23.794], [5.851, 10.681, 22.324], [2.385, 6.78, 18.673], [9.347, 1.621, 23.853], [4.1, 1.296, 22.033], [5.855, 9.317, 23.803], [7.567, 3.888, 19.633], [5.849, 1.499, 18.132], [5.85, 5.43, 22.336], [7.741, 11.071, 18.042], [5.916, 6.726, 18.58], [2.322, 5.238, 20.247], [7.662, 4.65, 16.369], [5.842, 1.621, 23.851], [9.353, 10.398, 20.287], [5.894, 10.496, 20.105], [7.594, 2.767, 23.435], [9.066, 10.633, 11.465], [9.346, 10.68, 22.326], [8.15, 8.174, 11.537], [9.353, 6.874, 23.857], [4.104, 4.017, 21.847], [2.378, 4.035, 15.775], [4.102, 6.543, 22.043], [0.582, 9.388, 19.644], [7.703, 5.41, 18.326], [5.709, 2.687, 19.718], [10.483, 4.294, 14.224], [9.338, 4.064, 23.811], [7.592, 4.014, 21.85], [2.349, 10.685, 22.32], [0.788, 5.366, 18.108], [0.597, 6.542, 22.042], [4.036, 9.454, 19.632], [4.522, 2.639, 16.966], [4.072, 3.955, 19.812], [2.438, 2.76, 19.51], [3.977, 11.042, 18.286], [4.718, 4.043, 14.53], [0.441, 4.425, 16.23], [4.194, 7.414, 19.498], [0.594, 9.267, 21.842], [7.603, 8.021, 23.434], [0.602, 3.948, 19.62], [7.604, 9.265, 21.845], [7.178, 3.047, 17.67], [4.008, 5.065, 16.231], [9.416, 5.217, 20.156], [7.565, 7.503, 19.474], [2.241, 1.438, 17.971], [10.101, 0.48, 15.959], [7.668, 1.452, 14.207], [9.413, 2.334, 13.892], [7.017, 3.697, 11.614], [3.986, 9.331, 11.638], [0.548, 11.02, 18.396], [9.442, 1.583, 17.53], [3.83, 2.251, 15.128], [2.342, 8.784, 18.486], [9.348, 5.816, 16.573], [9.226, 3.132, 16.067], [6.993, 5.245, 14.559], [2.686, 7.698, 14.82], [0.607, 7.344, 19.577], [2.907, 6.842, 16.587], [9.51, 6.494, 10.037], [3.784, 5.144, 18.235], [1.144, 6.52, 14.537]]}, "run_times": ["melt and quench of 2 cells with the learned potential PET-MAD, 64 runs (167 atoms): 2,119 to 5,516 s each on 4 vCPUs (AMD EPYC, Intel Xeon).", "r²SCAN relaxation, 127 runs (167 atoms): 116 to 1,240 s each on 16 vCPUs (AMD EPYC, Intel Xeon).", "HSE06 single point, 4 runs (167 atoms): 439 to 842 s each on 16 vCPUs (AMD EPYC, Intel Xeon)."]}